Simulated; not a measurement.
{"formula": "Mn3O4", "space_group": "I4_1/amd", "property": "the electronic and static permittivities, Born charges and optical vibrations at Γ", "method": {"name": "the dielectric response, starting from the crystal as relaxed in revPBE+D3", "program": "our DFT code", "run_in": "revPBE+D3", "as_run": ["Our DFT code calculated the response to a field and the vibrations at Γ by perturbation theory in revPBE+D3, for the relaxed crystal, in its magnetic order and averaged over that order's domains."], "by_quantity": ["birefringence: revPBE+D3, of the electrons alone, at long wavelengths; in size", "refractive index: revPBE+D3, of the electrons alone, at long wavelengths"], "in_general": "Perturbation theory gives the electronic permittivity and, except in most magnets, the Born charges. Where it can't take the ground state's functional, another stands in. Harmonic vibrations give the ions' part. Against measurements, r²SCAN's electronic permittivity was typically 5% off (HSE06's 2%), at worst 31% high or 66% low, and the top frequency 3%. Across 120 crystals, r²SCAN's static permittivity was typically 4% off below 20, and 21% above. Our DFT code gives the electrons' response and force constants. A repeat uses VASP. Our own scripts take slopes where runs give only forces or Berry phases, impose symmetry and sum rules, find the modes, and apply Gonze and Lee's formulas.", "caveats": ["In our tests r²SCAN's ε∞ was 7% above measurement in GaAs, but 29% in Cu₂O, whose band edge has d states."]}, "notes": ["Our DFT code calculated the response to a field and the vibrations at Γ by perturbation theory in revPBE+D3, for the relaxed crystal, in its magnetic order and averaged over that order's domains."], "caution": "Some of these results are doubtful; see the notes after them.", "structure": {"origin_choice": 2, "cell": {"a": 5.736, "c": 9.476}, "sites": [["Mn", "4a", 0, 0.75, 0.125], ["Mn", "8d", 0, 0, 0.5], ["O", "16h", 0, 0.0242, 0.2562]], "relaxed_in": "revPBE+D3", "starting_structure": "a measured one from the Crystallography Open Database"}, "values": {"electronic_permittivity": 8.62, "static_permittivity": 15.8, "refractive_index": 2.935, "birefringence": 0.385, "lowest_optical_vibration_at_Γ_in_cm⁻¹": 110, "highest_vibration_at_Γ_without_the_longitudinal_shift_in_cm⁻¹": 595, "highest_vibration_at_Γ_with_the_longitudinal_shift_in_cm⁻¹": 620}, "notes_on_the_results": {"notes": ["Electronic permittivity ε∞, with the ions held: 9.35 in the plane of a and b and 7.15 along c, with a mean of 8.62. Well below the gap and above the vibrations, the mean gives a refractive index of 2.935, and the birefringence is 0.385, with the lower index for a field along c. In revPBE+D3, whose gaps are usually too narrow, the least direct gap is only 0.85 eV, so the index and the figures that follow from it may be too large. In our tests r²SCAN's ε∞ was 7% above measurement in GaAs, but 29% in Cu₂O, whose band edge has d states.", "Born charges in e, as means over directions: Mn1 +2.24, Mn2 +3.07 (principal values +2.09, +2.26 and +4.85), O −2.09 (principal values −2.62, −2.12 and −1.54).", "Static permittivity, with the ions free and the cell held: 15.9 in the plane of a and b and 15.5 along c, with a mean of 15.8. Of the 7.14 that the ions add to the mean, 2.91 comes from the vibration at 464 cm⁻¹ (kinetic energy 67% O and 33% Mn) and 1.99 from that at 251 cm⁻¹ (67% O and 33% Mn). The lowest vibration that adds 0.1 or more is at 143 cm⁻¹ (93% Mn), and adds 0.14. The polar vibrations' mean frequency, weighted by what each adds and taken over inverse squares, is 289 cm⁻¹. That leaves out those under 143 cm⁻¹, which together add only 0.10.", "Optical vibrations at Γ, without the longitudinal shift, run from 110 to 595 cm⁻¹, and number 39. The lowest one's kinetic energy is 82% Mn and 18% O, and the highest one's 85% O and 15% Mn. With the field that a long polar wave brings, the highest frequency in any direction is 620 cm⁻¹, and that vibration's kinetic energy is 71% O and 29% Mn."], "on_the_method": {"caveats": ["In revPBE+D3, whose gaps are usually too narrow, the least direct gap is only 0.85 eV, so the index and the figures that follow from it may be too large.", "D3's coefficients change steeply with this crystal's size, which may have given it a false cell, energy, modulus or magnetic order."]}}, "run_times": {"this_calculation": ["Our DFT code, revPBE+D3 DFPT Γ-point phonons, permittivity and Born charges with their ground state (14 atoms, 144 k-points, 288-point k-mesh for the field's response in a reduced basis, spin-polarised): 7.8 min on 16 vCPUs (AMD EPYC)."]}}